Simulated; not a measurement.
{"formula": "ScInVCl6", "space_group": "P-31c", "property": "orbital make-up of the electronic states", "method": {"name": "r²SCAN+U+rVV10 (U = 1 eV on V), with Löwdin's projections of the states", "program": "our DFT code", "known_error": "In our tests on eleven compounds of Cr to Ni, VASP's U, which acts on other orbitals than our DFT code's, gave the d states 1 to 9 points more of the valence edge, in one made the lowest empty state another band's, and moved the d states' centre up by up to 0.4 eV and the anion's p down by up to 0.6 in the five where those were compared, while another choice of orbitals often changes a share by 10 to 60% of itself."}, "notes": ["Our DFT code projects the states on free atoms' orbitals, made orthogonal by Löwdin's method, and our own script averages over energy, so counts and shares are approximate.", "A shell's centre is the mean energy of the middle 80% of its filled states, over all its element's atoms, and its marks are the means around their 10% and 90% points. Its count includes its share of the bonds, so a formally empty shell has one too.", "Energies are from the valence-band top, and states are counted down to −17 eV. A shell may have gaps between its marks, so its centre is a mean and needn't be a level. Weight in a distant band can pull a mark far out, and the centre too.", "The U lowers the filled states of the shell that it acts on and raises the empty ones, so these figures depend on its size.", "The shares of the highest filled and the lowest empty state are means over any states that are degenerate with them. Those within 0.3 eV can differ, since a flatter band nearby can outweigh that state.", "The rest of the states lies in shells that aren't named, such as most elements' outer s, or in no orbital, as between the atoms. Most metals' empty p shells aren't projected on, so their neighbours' counts and shares take in part of that weight.", "The d shell of Sc is wide enough to take in part of the neighbours' states, so its weight in the filled states can be too high.", "These states are calculated without spin–orbit coupling, which would split In 5p.", "The remaining notes are on the crystal's structure and ground state.", "In our tests on five chlorides and bromides, the gap in r²SCAN with a U was up to 1.5 eV too narrow.", "r²SCAN+U+rVV10 can choose the wrong magnetic order, or give one to a crystal that really has none."], "caution": "The crystal's structure or ground state is in some doubt; see the notes after the results.", "values": {"filled_shells": {"Sc 3d": {"electrons_per_atom": 1.5, "centre_eV": null, "lower_mark_eV": null, "upper_mark_eV": -2.6}, "In 5s": {"electrons_per_atom": 1.9, "centre_eV": -2.49, "lower_mark_eV": -5.5, "upper_mark_eV": -1.0}, "In 5p": {"electrons_per_atom": 0.7, "centre_eV": null, "lower_mark_eV": null, "upper_mark_eV": -2.9}, "V 3d": {"electrons_per_atom": 3.6, "centre_eV": -0.9, "lower_mark_eV": -4.3, "upper_mark_eV": 0.0}, "Cl 3p": {"electrons_per_atom": 5.5, "centre_eV": -3.7, "lower_mark_eV": -5.0, "upper_mark_eV": -2.6}}, "shares_within_0.3_eV_of_the_valence_band_top_percent": {"V 3d": 84, "Cl 3p": 12, "In 5s": 2, "Sc 3d": 1, "In 5p": 1, "the rest": 1}, "shares_within_0.3_eV_of_the_conduction_band_bottom_percent": {"Sc 3d": 84, "Cl 3p": 8, "In 5p": 3, "V 3d": 2, "the rest": 3}, "shares_of_the_highest_filled_state_percent": {"V 3d": 77, "Cl 3p": 12, "In 5s": 6, "Sc 3d": 2, "In 5p": 1, "the rest": 1}, "shares_of_the_lowest_empty_state_percent": {"Sc 3d": 82, "In 5p": 8, "Cl 3p": 4, "V 3d": 3, "the rest": 3}}, "structure": {"cell": {"a": 6.419, "c": 13.891}, "sites": [["Sc", "2c", "1/3", "2/3", 0.25], ["In", "2b", 0, 0, 0], ["V", "2d", "2/3", "1/3", 0.25], ["Cl", "12i", 0.0001, 0.3663, 0.6472]], "relaxed_in": "r²SCAN+U+rVV10 (U = 1 eV on V)", "starting_structure": "a calculated one from the Alexandria database"}, "ground_state": {"method": "r²SCAN+U+rVV10", "program": "our DFT code", "energy_above_hull_meV_per_atom": 21, "magnetic_order": "antiferromagnetic", "kind_of_order_is_decided_in_this_method": false}, "notes_on_the_results": {"notes": ["Part of Sc 3d lies far down, among the s bands, which pull its lower mark down to −12.7 eV, and can pull its centre too, which comes out at −4.65 eV, so neither is given as a value.", "Part of In 5p lies far down, among the s bands, which pull its lower mark down to −15.9 eV, and can pull its centre too, which comes out at −6.63 eV, so neither is given as a value.", "The remaining notes are on the crystal's structure and ground state.", "The magnetic order is undecided, since the lowest states are too close to rank with confidence.", "The gap depends on the order: in r²SCAN+U+rVV10 and on the same k-points, another state, with a net moment of 3.0 μB per formula unit, has a gap that is 0.15 eV narrower."]}, "run_times": {"this_property": ["Our DFT code, r²SCAN+U+rVV10 single point with density of states (18 atoms, 75 k-points, 400-point k-mesh for the density of states, spin-polarised): 1.7 min on 16 vCPUs (Intel Xeon)."]}}